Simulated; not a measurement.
{"formula": "In4PbBi3", "space_group": "I4/mcm", "property": "electric field gradients and quadrupole couplings", "method": {"name": "r²SCAN+rVV10", "program": "dft", "known_error": "In our tests on 74 crystals, 83 quadrupole couplings of various elements lay typically 10% from the measured ones, and within 25% four times in five, though small ones can be far off."}, "notes": ["The gradients are for atoms at rest. Vzz is the tensor's principal value of largest size. A coupling is the size of eQVzz/h, for the isotope's tabulated quadrupole moment Q (Stone, IAEA, INDC(NDS)-0833, 2021, and for Bi arXiv:2503.19488). A site's number counts its element's sites in the structure's order. The gradients are calculated with harder PAW data than usual, which can change the gradients at elements other than Bi by about a tenth.", "Spin–orbit coupling is left out, which can move the gradients at and beside In, Pb and Bi. In our tests it moved some heavy elements' by next to nothing, and Bi's in Bi₂Se₃ by over half."], "caution": "Some of these results are doubtful; see the notes after them.", "values": {"sites": {"In": {"Vzz_1e21_V_per_m2": 1.38, "asymmetry": 0.75, "isotope": "115In", "quadrupole_coupling_size_MHz": 25.8, "highest_NQR_line_MHz": 4.09}, "Pb": {"Vzz_1e21_V_per_m2": null}, "Bi1": {"Vzz_1e21_V_per_m2": -40.4, "asymmetry": 0.0, "Vzz_axis": "along c (towards a neighbouring Pb)", "isotope": "209Bi", "quadrupole_coupling_size_MHz": 412, "highest_NQR_line_MHz": 68.7}, "Bi2": {"Vzz_1e21_V_per_m2": 27.9, "asymmetry": 0.27, "Vzz_axis": "at right angles to c (towards a neighbouring Bi)", "isotope": "209Bi", "quadrupole_coupling_size_MHz": 284, "highest_NQR_line_MHz": 47.1}}}, "structure": {"cell": {"a": 8.423, "c": 13.114}, "sites": [["In", "16l", 0.1468, 0.6468, 0.1666], ["Pb", "4c", 0, 0, 0], ["Bi", "4a", 0, 0, 0.25], ["Bi", "8h", 0.3537, 0.8537, 0]], "relaxed_in": "r²SCAN+rVV10", "starting_structure": "a calculated one from the Materials Project"}, "ground_state": {"method": "r²SCAN+rVV10", "program": "dft", "energy_above_hull_meV_per_atom": 53, "magnetic_order": "none"}, "notes_on_the_results": {"notes": ["In 10²¹ V/m², Vzz comes out as +3.85 (asymmetry 0.00) at Pb. That isn't given as a value, since it changes much with the k-points.", "At Bi2, a coarser mesh of k-points changes the gradient by 6%.", "By Löwdin's projections, Bi1's p orbital along the axis of Vzz holds 1.13 electrons, and the two across it 0.99 each on average; Bi2's p orbital along the axis of Vzz holds 1.00 electrons, and the two across it 1.10 each on average. These counts move charge from anions to cations, so they compare only between sites with like neighbours, and to about 0.03 electron. In our tests an imbalance of under 0.2 electron followed the gradient poorly.", "At In, a coarser mesh of k-points may change the gradient by up to a quarter, or by 0.04 × 10²¹ V/m² where it is small."]}, "run_times": {"this_property": ["r²SCAN+rVV10 single point with electric field gradients, 2 runs (16 atoms, 800 eV cutoff): 27 s (200 k-points) and 61 s (432 k-points) on 16 vCPUs (AMD EPYC).", "r²SCAN+rVV10 single point (16 atoms, 200 k-points): 19 s on 16 vCPUs (AMD EPYC).", "Together these used 29 vCPU-minutes."]}}